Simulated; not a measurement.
{"material": "amorphous SiO₂/largely crystalline HfO₂ with an oxide layer of 75% Y and 25% Sc", "family": "dipole layers between amorphous silica and largely crystalline hafnia", "design": {"dopant": "Y", "codopant": "Sc", "share": 25}, "added_cations_1e14_per_cm2": {"Sc": 1.81, "Y": 5.44}, "method": "Learned potentials made this structure. NEP89 quenched the two films, and PET-MAD relaxed them, and then, with every mass set to 25 u, melted the middle of the stack at 5000 K, held it at 3200 K for 4.5 ps, cooled it to 1400 K in 9 ps and then to 100 K, and relaxed it. r²SCAN at 500 eV (PAW, Γ point, dipole correction) then relaxed it for up to 12 steps, towards 0.12 eV/Å. Atoms tagged 0 stayed where the potentials put them, and those tagged 2 moved as one body. The undoped stacks' and crystalline oxides' values were calculated beforehand in the DFT code, with the same PAW files. A threshold shift is the vacuum step of a blank, which is the same stack with a layer of HfO₂, less this stack's.", "check_against_measurements": "This method missed its check: for six elements, differences between mean shifts were 0.32 V off, where 0.25 was allowed and predicting no change gives 0.44. That supports a large change's direction, and not its size. The other quantities are unchecked. Measured with Sc alone, in other stacks: −0.05 V for a whole film of its oxide, with fixed charge taken out (Adachi et al., ECS Transactions 11(4), 157, 2007). Measured with Y alone, in other stacks: −0.14 V for 0.1 nm of its oxide, and −0.22 V for 0.7 nm (Zheng et al., IEEE Transactions on Electron Devices, 2022).", "limits": "There is no silicon channel, gate metal or fixed charge, and the layer was put at the interface by hand. The potentials have no explicit long-range electrostatics. PET-MAD's energies favour large dipoles more than r²SCAN's do, so it probably exaggerates differences between layers. The slab's free faces can set its gap. The melt's height is fixed by an assumed volume for each oxide, which the added thickness mostly repeats.", "note": "This is one small glass. Its step scatters from glass to glass by 0.6 to 1.2 V, depending on the layer, so only the mean of many is a prediction. A state's shares are as the DFT code divides it among the atoms, and another division would give other shares.", "zero_of_the_shifts": "The blank only adds HfO₂ to HfO₂, which should shift nothing, yet its vacuum step lies 0.26 ± 0.05 V from that of the stack with no layer, for an unknown cause. So the zero of these shifts is unsure by about that much, and those from the blank were mostly more negative than the measured ones.", "threshold_shift_of_all_cells_V": {"mean": -0.371, "standard_error": 0.071, "cells": 128, "mean_from_the_stack_with_no_layer": -0.106}, "r2SCAN": {"vacuum_step_hafnia_less_silica_eV": -2.043, "slab_gap_eV": 2.858, "highest_filled_state_shares": {"Si": 0.03, "O": 0.94, "Hf": 0.0, "Sc": 0.0, "Y": 0.03}, "lowest_empty_state_shares": {"Si": 0.0, "O": 0.44, "Hf": 0.56, "Sc": 0.0, "Y": 0.0}, "threshold_shift_V": 0.882, "largest_force_left_eV_per_angstrom": 0.119, "dopants": {"Sc": {"effective_coordination_number": 4.36, "oxygen_bond_angstrom": 2.05, "share_of_its_oxygens_on_Si": 0.4, "share_of_its_oxygens_on_Hf": 0.5}, "Y": {"effective_coordination_number": 5.51, "oxygen_bond_angstrom": 2.276, "share_of_its_oxygens_on_Si": 0.48, "share_of_its_oxygens_on_Hf": 0.48}}, "Si_O_Si_bridges": 41, "oxygens_on_one_Si": 14, "O_O_bonds": 0}, "structure_from_the_learned_potentials": {"cell_angstrom": [10.5, 10.5, 29.0], "elements": "Si Si O O Si O Si O Si Si O O O O O O Si O O Si O O Si O O O O O Si O O O O Si O O Si Si O O Si O Si Si O O Si Si O O O O O O Si O O O O O O O Si O O Si O Si Si O O Si O O O O O O Hf O Hf O O O Hf O O O O O O O Hf O O Hf O O O Hf O Hf Hf Hf Hf O Hf O Hf Hf O Hf O O O O O Hf O O Hf Hf O O Hf Hf O O O O O O O O O Hf Hf O O O Hf O Hf Hf O Sc Y O O Y Y O Y O O Sc O O O O O O Y Y", "tags": "01010000111000011101111001001111111001100001110001010110001110011110111022211112211121111122122211112122122121122121211221212111121112221121111211111111111111111111", "positions_angstrom": [[4.026, 0.804, 6.072], [5.74, 4.276, 15.003], [7.85, 9.579, 5.226], [7.982, 6.247, 9.686], [6.425, 9.243, 5.983], [7.815, 1.216, 8.44], [9.622, 6.257, 5.901], [5.628, 2.714, 8.719], [5.077, 7.578, 11.021], [2.742, 2.549, 10.751], [1.394, 5.754, 11.973], [0.784, 2.546, 5.381], [5.471, 4.987, 5.432], [0.204, 5.222, 5.2], [9.85, 6.064, 7.52], [5.739, 7.636, 9.517], [7.038, 2.263, 9.419], [2.012, 9.764, 9.311], [6.724, 6.075, 7.493], [6.501, 6.313, 9.048], [10.147, 4.719, 9.743], [3.372, 3.897, 10.034], [8.62, 4.903, 10.272], [9.876, 7.841, 5.554], [8.093, 5.905, 5.391], [4.904, 9.039, 11.56], [2.8, 4.302, 5.32], [1.184, 4.244, 7.394], [7.184, 5.888, 12.846], [9.176, 2.017, 12.64], [1.624, 6.145, 9.193], [1.543, 2.777, 11.862], [4.247, 3.725, 14.706], [4.64, 3.995, 9.033], [5.63, 5.093, 9.645], [3.598, 0.368, 7.605], [8.024, 10.09, 8.349], [2.114, 6.5, 10.719], [6.144, 6.682, 11.922], [4.524, 2.376, 5.916], [1.084, 0.961, 5.684], [5.212, 10.276, 5.599], [9.383, 9.387, 5.796], [9.123, 9.31, 11.232], [8.437, 5.102, 11.933], [3.097, 1.307, 14.172], [1.238, 4.073, 5.782], [2.177, 0.593, 8.394], [4.113, 4.438, 7.573], [6.582, 3.146, 15.839], [6.049, 7.687, 5.585], [3.704, 6.686, 10.886], [2.629, 0.649, 5.203], [8.386, 9.394, 9.774], [7.788, 1.237, 12.236], [6.734, 9.429, 7.586], [9.28, 9.691, 7.401], [1.032, 0.646, 7.272], [7.925, 3.578, 9.693], [6.707, 1.323, 13.439], [1.527, 8.003, 11.1], [10.432, 10.447, 5.102], [4.257, 4.004, 6.015], [8.17, 10.147, 12.23], [2.065, 1.821, 9.42], [1.578, 9.591, 10.839], [0.056, 10.196, 11.129], [0.467, 5.274, 8.414], [3.096, 2.632, 15.074], [9.527, 7.965, 11.975], [2.359, 10.24, 12.074], [6.55, 6.152, 5.898], [5.401, 9.764, 23.086], [7.866, 8.345, 21.743], [2.851, 9.888, 23.199], [6.96, 1.554, 10.871], [2.527, 4.915, 17.661], [0.049, 1.276, 21.063], [8.937, 4.723, 19.527], [10.374, 9.915, 23.242], [9.702, 1.341, 22.889], [2.176, 6.502, 19.578], [0.157, 8.22, 21.217], [7.742, 7.514, 17.173], [9.469, 4.678, 22.756], [10.338, 6.048, 14.114], [5.47, 1.428, 17.918], [7.472, 6.474, 19.713], [5.422, 4.301, 18.391], [0.081, 4.72, 21.101], [2.962, 6.545, 23.126], [7.89, 4.493, 21.572], [3.13, 1.033, 18.35], [0.466, 3.004, 23.035], [8.335, 6.371, 23.217], [6.622, 9.949, 21.516], [5.12, 8.416, 20.906], [10.262, 0.53, 14.95], [4.424, 9.948, 18.724], [3.394, 8.77, 15.711], [5.43, 1.289, 21.28], [3.494, 8.318, 19.313], [4.105, 8.227, 22.637], [1.795, 3.0, 21.51], [6.224, 10.044, 17.724], [2.618, 8.254, 21.223], [1.507, 9.951, 21.592], [10.406, 3.512, 18.736], [4.157, 1.041, 22.89], [9.669, 1.533, 18.928], [1.735, 8.474, 14.676], [9.528, 8.02, 22.794], [0.275, 6.431, 23.098], [5.199, 5.04, 21.063], [2.696, 4.792, 21.282], [7.244, 9.558, 19.366], [5.683, 1.731, 23.898], [3.712, 4.8, 19.323], [8.065, 2.772, 19.605], [8.553, 2.951, 23.598], [6.831, 6.319, 21.699], [6.24, 6.243, 17.817], [7.941, 0.861, 22.168], [2.829, 2.881, 19.469], [4.225, 4.928, 22.791], [1.11, 6.552, 17.8], [8.441, 1.687, 17.33], [9.727, 10.025, 18.591], [10.303, 7.972, 17.133], [3.382, 3.005, 22.96], [10.006, 6.478, 19.145], [5.339, 8.308, 16.86], [2.794, 10.387, 16.627], [5.454, 6.757, 23.073], [2.635, 1.136, 21.368], [1.589, 6.455, 21.528], [6.821, 2.899, 17.874], [4.632, 6.659, 18.905], [5.914, 4.284, 23.577], [0.955, 1.456, 17.803], [1.265, 3.463, 17.083], [7.206, 10.082, 15.961], [8.9, 8.159, 18.681], [6.743, 2.798, 22.658], [2.626, 7.87, 17.429], [0.638, 7.429, 13.095], [0.043, 4.168, 13.092], [1.556, 3.265, 14.958], [6.466, 4.611, 13.584], [0.554, 9.981, 16.617], [4.616, 0.306, 12.704], [9.21, 3.678, 14.825], [8.313, 1.686, 15.035], [5.834, 5.653, 15.906], [3.132, 2.453, 16.721], [6.569, 8.385, 15.158], [0.233, 5.164, 16.699], [4.0, 1.775, 11.318], [2.062, 9.983, 19.511], [4.868, 9.084, 14.4], [7.916, 4.79, 17.743], [7.644, 6.866, 14.074], [0.951, 1.009, 13.152], [8.874, 5.599, 15.654]]}, "structure_after_r2SCAN": {"cell_angstrom": [10.5, 10.5, 29.0], "elements": "Si Si O O Si O Si O Si Si O O O O O O Si O O Si O O Si O O O O O Si O O O O Si O O Si Si O O Si O Si Si O O Si Si O O O O O O Si O O O O O O O Si O O Si O Si Si O O Si O O O O O O Hf O Hf O O O Hf O O O O O O O Hf O O Hf O O O Hf O Hf Hf Hf Hf O Hf O Hf Hf O Hf O O O O O Hf O O Hf Hf O O Hf Hf O O O O O O O O O Hf Hf O O O Hf O Hf Hf O Sc Y O O Y Y O Y O O Sc O O O O O O Y Y", "tags": "01010000111000011101111001001111111001100001110001010110001110011110111022211112211121111122122211112122122121122121211221212111121112221121111211111111111111111111", "positions_angstrom": [[4.026, 0.804, 6.072], [5.547, 4.202, 14.795], [7.85, 9.579, 5.226], [7.954, 6.272, 9.671], [6.425, 9.243, 5.983], [7.815, 1.216, 8.44], [9.622, 6.257, 5.901], [5.628, 2.714, 8.719], [5.017, 7.598, 10.923], [2.714, 2.557, 10.738], [1.356, 5.701, 11.928], [0.784, 2.546, 5.381], [5.471, 4.987, 5.432], [0.204, 5.222, 5.2], [9.85, 6.064, 7.52], [5.652, 7.617, 9.415], [7.034, 2.269, 9.382], [1.97, 9.744, 9.278], [6.724, 6.075, 7.493], [6.47, 6.303, 9.031], [10.136, 4.736, 9.745], [3.344, 3.903, 10.015], [8.59, 4.91, 10.212], [9.876, 7.841, 5.554], [8.093, 5.905, 5.391], [4.863, 9.077, 11.405], [2.8, 4.302, 5.32], [1.184, 4.244, 7.394], [7.07, 5.834, 12.715], [9.105, 1.963, 12.542], [1.628, 6.142, 9.164], [1.483, 2.74, 11.817], [4.044, 3.668, 14.514], [4.63, 3.986, 9.029], [5.626, 5.076, 9.66], [3.598, 0.368, 7.605], [8.024, 10.09, 8.349], [2.079, 6.471, 10.697], [6.084, 6.719, 11.828], [4.524, 2.376, 5.916], [1.084, 0.961, 5.684], [5.212, 10.276, 5.599], [9.383, 9.387, 5.796], [9.047, 9.258, 11.205], [8.341, 5.055, 11.867], [2.998, 1.197, 14.084], [1.238, 4.073, 5.782], [2.177, 0.593, 8.394], [4.113, 4.438, 7.573], [6.372, 3.071, 15.639], [6.049, 7.687, 5.585], [3.656, 6.693, 10.877], [2.629, 0.649, 5.203], [8.328, 9.363, 9.757], [7.716, 1.191, 12.156], [6.734, 9.429, 7.586], [9.28, 9.691, 7.401], [1.032, 0.646, 7.272], [7.935, 3.576, 9.622], [6.617, 1.28, 13.343], [1.448, 7.96, 11.06], [10.432, 10.447, 5.102], [4.257, 4.004, 6.015], [8.101, 10.104, 12.2], [2.062, 1.814, 9.414], [1.52, 9.544, 10.794], [-0.01, 10.121, 11.115], [0.467, 5.274, 8.414], [2.933, 2.552, 14.921], [9.399, 7.884, 11.909], [2.312, 10.224, 11.995], [6.55, 6.152, 5.898], [5.132, 9.644, 22.841], [7.597, 8.225, 21.498], [2.582, 9.768, 22.954], [6.906, 1.541, 10.812], [2.299, 4.812, 17.435], [-0.223, 1.153, 20.822], [8.686, 4.591, 19.295], [10.105, 9.795, 22.997], [9.433, 1.221, 22.644], [1.907, 6.396, 19.345], [-0.118, 8.089, 20.975], [7.494, 7.374, 16.943], [9.2, 4.558, 22.511], [10.228, 5.958, 14.022], [5.198, 1.339, 17.689], [7.213, 6.362, 19.481], [5.172, 4.191, 18.179], [-0.188, 4.606, 20.866], [2.693, 6.425, 22.882], [7.621, 4.373, 21.327], [2.919, 0.924, 18.158], [0.197, 2.884, 22.791], [8.066, 6.251, 22.972], [6.353, 9.829, 21.271], [4.869, 8.263, 20.681], [10.132, 0.451, 14.837], [4.204, 9.865, 18.609], [3.22, 8.695, 15.508], [5.161, 1.169, 21.035], [3.237, 8.215, 19.073], [3.836, 8.107, 22.392], [1.526, 2.88, 21.265], [5.974, 9.966, 17.527], [2.349, 8.134, 20.978], [1.238, 9.831, 21.348], [10.15, 3.373, 18.526], [3.888, 0.921, 22.645], [9.426, 1.392, 18.705], [1.528, 8.461, 14.517], [9.258, 7.9, 22.549], [0.006, 6.311, 22.853], [4.942, 4.901, 20.831], [2.427, 4.672, 21.038], [6.997, 9.454, 19.15], [5.414, 1.611, 23.653], [3.452, 4.687, 19.086], [7.809, 2.654, 19.399], [8.284, 2.831, 23.353], [6.562, 6.199, 21.455], [5.98, 6.133, 17.612], [7.672, 0.741, 21.923], [2.533, 2.782, 19.243], [3.956, 4.808, 22.546], [0.875, 6.434, 17.57], [8.155, 1.532, 17.159], [9.499, 9.88, 18.384], [10.042, 7.823, 16.88], [3.113, 2.885, 22.716], [9.756, 6.352, 18.907], [5.097, 8.221, 16.704], [2.641, 10.292, 16.464], [5.185, 6.637, 22.829], [2.366, 1.016, 21.124], [1.32, 6.335, 21.284], [6.569, 2.795, 17.659], [4.357, 6.539, 18.681], [5.645, 4.164, 23.333], [0.719, 1.325, 17.607], [1.036, 3.328, 16.894], [6.998, 9.955, 15.804], [8.658, 8.029, 18.433], [6.474, 2.678, 22.413], [2.372, 7.778, 17.189], [0.507, 7.349, 12.999], [-0.057, 4.085, 12.989], [1.378, 3.132, 14.765], [6.288, 4.557, 13.393], [0.393, 9.821, 16.443], [4.544, 0.27, 12.617], [9.066, 3.582, 14.717], [8.198, 1.6, 14.905], [5.59, 5.575, 15.701], [2.927, 2.377, 16.56], [6.398, 8.255, 15.014], [0.02, 5.017, 16.528], [3.986, 1.826, 11.325], [1.791, 9.845, 19.268], [4.709, 8.967, 14.228], [7.665, 4.667, 17.531], [7.52, 6.773, 13.968], [0.859, 0.946, 13.068], [8.696, 5.522, 15.498]]}, "run_times": ["melt and quench of 2 cells with the learned potential PET-MAD, 64 runs (164 atoms): 2,374 to 6,176 s each on 4 vCPUs (AMD EPYC, Intel Xeon).", "r²SCAN relaxation, 128 runs (164 atoms): 116 to 1,543 s each on 16 vCPUs (AMD EPYC, Intel Xeon).", "HSE06 single point, 4 runs (164 atoms): 417 to 856 s each on 16 vCPUs (AMD EPYC, Intel Xeon)."]}